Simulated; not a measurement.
{"formula": "V2O5", "space_group": "Fdd2", "property": "surface energy and band edges", "of": {"face": "(1 0 0)", "termination": "O, with O at 0.14 Å and V at 0.74 Å beneath it as cut"}, "method": {"name": "r²SCAN on a slab", "program": "dft"}, "notes": ["The cut parts a slightly buckled plane of atoms, and a face that ends in the whole plane can have very different values.", "The cut breaks 3.6 V–O (1.77 Å) bonds per nm², for the two new faces together.", "The slab is bare and stoichiometric. A learned potential (PET-OMat) chose its cut and starting positions, from which r²SCAN relaxed it.", "The remaining notes are on the crystal's structure and ground state.", "In our tests on thirteen oxides of pentavalent V, the gap in r²SCAN was from 13% narrower than the measured one to 30% wider, and more often wider."], "caution": "Some of these results are doubtful; see the notes after them.", "structure": {"cell": {"a": 10.146, "b": 19.975, "c": 5.525}, "sites": [["V", "16b", 0.0423, 0.0802, 0], ["O", "8a", 0, 0, 0.1127], ["O", "16b", 0.1018, 0.372, 0.4539], ["O", "16b", 0.1345, 0.3213, 0.0006]], "relaxed_in": "r²SCAN", "starting_structure": "a calculated one from the Alexandria database", "slab": {"atoms": 42, "thickness_A": 15.2, "surface_cell": {"a": 5.52, "b": 10.36, "gamma": 105.5}}}, "values": {"surface_energy_J_per_m2": null, "ionisation_energy_eV": null, "electron_affinity_eV": null}, "ground_state": {"method": "r²SCAN", "program": "dft", "energy_above_hull_meV_per_atom": 52, "magnetic_order": "none"}, "notes_on_the_results": {"notes": ["More than 3.5 Å below the face, neighbouring atoms move 1.4 Å against each other as the slab relaxes, so it may no longer be a piece of this crystal. So its figures are unreliable, and none is given as a value.", "The remaining notes are on the crystal's structure and ground state.", "The crystal lies 52 meV per atom above another structure of this formula, one from our own calculations in space group P4/n.", "Another structure of this formula, a measured one (COD 2020756) in space group Pmmn, lies 40 meV per atom below the crystal."], "on_the_method": {"known_error": "None applies, since it gives no value."}}, "run_times": {"this_property": ["The learned potential PET-OMat, first guess at the structure, which DFT may not use (14 atoms): 15 s on 4 vCPUs (Intel Xeon).", "The learned potential PET-OMat, screening and relaxations of candidate slabs, 4 runs (at most 128 atoms): from 4.6 min (1 face) to 11 min (13 faces) on 16 vCPUs, summing to 27 min.", "r²SCAN relaxation in a fixed cell, 5 runs (cell with vacuum): from 35 s (42 atoms, 6 k-points, 16 steps) to 2.8 min (42 atoms, 6 k-points, 21 steps) on 16 vCPUs, summing to 8.7 min.", "r²SCAN single point, 14 runs: from 8 s (42 atoms, 6 k-points, cell with vacuum) to 7.4 min (70 atoms, 60 k-points, cell with vacuum) on 16 vCPUs, summing to 25 min.", "r²SCAN single point, 5 runs (14 atoms): from 15 s (40 k-points) to 38 s (135 k-points) on 4 vCPUs (Intel Xeon), summing to 1.9 min.", "r²SCAN single point with band energies, 2 runs (70 atoms, cell with vacuum): 36 s (8 k-points, bands at 18 k-points) and 91 s (15 k-points, bands at 22 k-points) on 16 vCPUs (AMD EPYC).", "r²SCAN single point with band energies, 2 runs (14 atoms, bands at 1 k-point): 5 s (24 k-points) and 10 s (45 k-points) on 4 vCPUs.", "HSE06 single point with band energies (14 atoms, 24 k-points, bands at 2 k-points): 21 s on 16 vCPUs (AMD EPYC).", "HSE06 single point (42 atoms, 6 k-points, cell with vacuum): 92 s on 16 vCPUs (Intel Xeon).", "Together these used 17 vCPU-hours.", "These runs were for 5 cuts of its faces together."]}}